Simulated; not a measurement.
{"formula": "Ba2YCu3O7", "space_group": "Pmmm", "property": "a first look at the mean thermal expansion and, from orthorhombic up, each axis's", "method": {"name": "quasi-harmonic phonons in a learned potential, starting from the crystal as relaxed in r²SCAN", "program": "the learned potential PET-OMat", "settings": {"potential": "PET-OMat"}, "run_in": "PET-OMat", "by_quantity": ["bulk modulus: PET-OMat, Reuss's bound at 300 K, on a structure that the potential relaxed and DFT didn't", "Grüneisen parameter: PET-OMat, quasi-harmonic to first order, on a structure that the potential relaxed and DFT didn't, at 300 K", "heat capacity: PET-OMat, quasi-harmonic to first order, at constant pressure, on a structure that the potential relaxed and DFT didn't, at 300 K", "linear thermal expansion: PET-OMat, quasi-harmonic to first order, on a structure that the potential relaxed and DFT didn't, at 300 K; a mean over directions"], "in_general": "The potential, not DFT, relaxes the crystal, whose phonons are calculated with it pulled and pushed. Grüneisen's relation gives the expansion, at the volume of 0 K. A potential's phonons can change erratically with strain. Which axis expands most is often wrong. The potential gives the forces and stresses. Our own scripts relax the crystal and take its compliance and force constants by finite differences, phonopy interpolates those, and the scripts sum over the modes.", "caveats": ["The ground state's runs didn't search the filling of the open d or f shell, so a state of lower energy, perhaps with a gap, may have been missed.", "This first-order formula was chosen here over the full quasi-harmonic one because it matched measured expansions better, and this crystal may have been among those compared."]}, "caution": "Some of these results are doubtful; see the notes after them.", "values": {"mean_linear_thermal_expansion_at_300_K_by_a_learned_potential_in_10⁻⁶/K": 19.8, "mean_linear_thermal_expansion_from_300_to_1000_K_by_a_learned_potential_in_10⁻⁶/K": null, "mean_Grüneisen_parameter_at_300_K_by_a_learned_potential": 2.14, "thermal_pressure_coefficient_at_300_K_by_a_learned_potential_in_MPa/K": 5.59, "Reuss_bulk_modulus_at_300_K_by_a_learned_potential_in_GPa": "82.1 (and 100.3 at 0 K without vibrations)", "heat_capacity_at_constant_pressure_at_300_K_by_a_learned_potential_in_J/(K·mol_of_atoms)": 22.5, "thermal_expansion_along_a_at_300_K_by_a_learned_potential_in_10⁻⁶/K": 17.6, "thermal_expansion_along_b_at_300_K_by_a_learned_potential_in_10⁻⁶/K": 4.5, "thermal_expansion_along_c_at_300_K_by_a_learned_potential_in_10⁻⁶/K": 37.2}, "structure": {"cell": {"a": 3.819, "b": 3.869, "c": 11.639}, "sites": [["Ba", "2q", 0, 0, 0.318], ["Y", "1a", 0, 0, 0], ["Cu", "1h", 0.5, 0.5, 0.5], ["Cu", "2t", 0.5, 0.5, 0.1455], ["O", "1d", 0.5, 0, 0.5], ["O", "2r", 0, 0.5, 0.1221], ["O", "2s", 0.5, 0, 0.1224], ["O", "2t", 0.5, 0.5, 0.3411]], "relaxed_in": "r²SCAN", "starting_structure": "a measured one from the Crystallography Open Database"}, "notes_on_the_results": {"notes": ["Thermal expansion, quasi-harmonic to first order, in the learned potential PET-OMat, which learned PBE. The potential itself relaxed the crystal, to 13.69 Å³ per atom, and every value here is for that structure, which DFT didn't relax. The phonons are on a dense mesh, with the crystal pulled and pushed a little. The axes are those of its cell in Pmmm, with a = 3.84, b = 3.92 and c = 11.83 Å. The values along them are very unsure: the length of our pulls alone can part two equivalent directions by 10 × 10⁻⁶/K, as it did when hcp Zr was treated as orthorhombic. It leaves out electrons, spins, defects, melting and other changes of phase, and any anharmonicity beyond the modes' shift with strain. PET-OMat takes no spins as input, and learned mostly from parallel ones.", "At 300 K the mean linear coefficient is 19.8 × 10⁻⁶/K: 17.6 along a, 4.5 along b and 37.2 along c. The mean coefficient is 13.0 at 100 K, 18.0 at 200 K, 20.5 at 400 K and 20.9 at 500 K. By 700 K its length along an axis has changed by over 1.7%, beyond which this first-order theory isn't trusted. At face value, and if the crystal stays solid, it gives an average of 21.1 from 300 to 1000 K, which isn't counted as a result. The modes and the stiffness are kept as at 0 K, so a real crystal's coefficient usually rises further when hot.", "At 300 K the coefficient is the mean Grüneisen parameter, 2.14, times the heat capacity, 2.61 J/(K cm³), over three times the bulk modulus, 94.3 GPa by Reuss's bound, all at the volume that zero-point motion gives at 0 K. The first two multiply to the thermal pressure coefficient, by which the pressure rises at fixed volume: 5.59 MPa/K.", "The lowest third of the modes, at 105 cm⁻¹ on average and with 43% of their kinetic energy on Ba, have a Grüneisen parameter of 3.29, and add 11.4 × 10⁻⁶/K to the mean coefficient. For the middle third (224 cm⁻¹, 54% on O) those are 1.64 and 5.3, and for the highest (414 cm⁻¹, 91% on O) 1.22 and 3.1.", "If the cell were held, the thermal pressure would grow by 6.13 along a, 5.00 along b and 5.58 along c, in MPa/K. The compliances that turn that into strain, at the volume of 0 K, are S₁₁ = 7.45, S₂₂ = 6.81, S₃₃ = 10.3, S₁₂ = −3.39, S₁₃ = −2.00 and S₂₃ = −1.57 per TPa.", "Zero-point motion changes the static crystal's volume by +0.89%, and warming to 300 K by a further +1.24%. That takes the bulk modulus from the static crystal's 100.3 GPa to 82.1. The heat capacity at 300 K is 21.7 J/(K·mol of atoms) at constant volume, and 22.5 at constant pressure."], "on_the_method": {"caveats": ["The phonons are on a dense mesh, with the crystal pulled and pushed a little. The axes are those of its cell in Pmmm, with a = 3.84, b = 3.92 and c = 11.83 Å. The values along them are very unsure: the length of our pulls alone can part two equivalent directions by 10 × 10⁻⁶/K, as it did when hcp Zr was treated as orthorhombic. It leaves out electrons, spins, defects, melting and other changes of phase, and any anharmonicity beyond the modes' shift with strain."]}}, "run_times": {"this_calculation": ["The learned potential PET-OMat, relaxation (13 atoms): 9 s on 4 vCPUs (AMD EPYC).", "The learned potential PET-OMat, relaxation, and quasi-harmonic phonons in supercells (13-atom unit cell): 2.6 min on 4 vCPUs (AMD EPYC).", "Together these used 11 vCPU-minutes."]}}